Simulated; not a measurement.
{"formula": "NbNiRh", "space_group": "Amm2", "property": "orbital make-up of the electronic states", "method": {"name": "r²SCAN, with Löwdin's projections of the states", "program": "our DFT code", "known_error": "In our tests on 61 crystals, our DFT code and VASP agreed within 0.05 eV on a centre and 1 point on a share nine times in ten, but another choice of orbitals often changes a share by 10 to 60% of itself, and typically moves a centre by 0.1 eV, or by 0.3 for an early metal's d and 0.7 for a metal's p."}, "notes": ["Our DFT code projects the states on free atoms' orbitals, made orthogonal by Löwdin's method, and our own script averages over energy, so counts and shares are approximate.", "A shell's centre is the mean energy of the middle 80% of its filled states, over all its element's atoms, and its marks are the means around their 10% and 90% points. Its count includes its share of the bonds, so a formally empty shell has one too.", "Energies are from the Fermi level, and states are counted down to −12 eV, or −17 for Nb 4d. A shell may have gaps between its marks, so its centre is a mean and needn't be a level. Weight in a distant band can pull a mark far out, and the centre too.", "Densities of states are of both spins, and are converged to about 5%, except beside narrow peaks and in dips. Those at the Fermi level are averaged over about 0.1 eV, so beside a steep edge they take in its tail.", "The rest of the states lies in shells that aren't named, such as most elements' outer s, or in no orbital, as between the atoms. Most metals' empty p shells aren't projected on, so their neighbours' counts and shares take in part of that weight."], "structure": {"cell": {"a": 4.246, "b": 2.994, "c": 13.26}, "sites": [["Nb", "2a", 0, 0, 0], ["Nb", "2b", 0.5, 0, 0.2147], ["Ni", "2a", 0, 0, 0.3415], ["Ni", "2b", 0.5, 0, 0.5485], ["Rh", "2a", 0, 0, 0.6698], ["Rh", "2b", 0.5, 0, 0.8788]], "relaxed_in": "r²SCAN", "starting_structure": "a calculated one from the Alexandria database"}, "values": {"filled_shells": {"Nb 4d": {"electrons_per_atom": 4.2, "centre_eV": -3.0, "lower_mark_eV": -5.2, "upper_mark_eV": -0.7}, "Ni 3d": {"electrons_per_atom": 8.8, "centre_eV": -1.96, "lower_mark_eV": -3.8, "upper_mark_eV": -0.8}, "Rh 4d": {"electrons_per_atom": 8.3, "centre_eV": -3.21, "lower_mark_eV": -5.0, "upper_mark_eV": -1.1}}, "states_at_the_fermi_level_per_eV_per_atom": 0.52, "mean_states_per_eV_per_atom_in_ranges_from_the_fermi_level": {"−1.5 to 0 eV": 1.32, "−0.3 to 0 eV": 0.46, "0 to 0.3 eV": 0.74, "0 to 1.5 eV": 0.73}, "shares_at_the_fermi_level_percent": {"Nb 4d": 45, "Ni 3d": 22, "Rh 4d": 20, "the rest": 13}, "states_at_the_fermi_level_per_eV_per_atom_of_its_element": {"Nb 4d": 0.71, "Ni 3d": 0.34, "Rh 4d": 0.31}}, "ground_state": {"method": "r²SCAN", "program": "our DFT code", "energy_above_hull_meV_per_atom": 51, "magnetic_order": "none"}, "notes_on_the_results": {"notes": ["Within 1.5 eV of the Fermi level the density of states, per eV and atom and averaged over about 0.1 eV, is highest (2.03) at −1.20 eV. Within 1.5 eV of the Fermi level it is lowest (0.46) at −0.10 eV."]}, "run_times": {"this_property": ["Our DFT code, r²SCAN single point with density of states (6 atoms, 1,296 k-points, 7,744-point k-mesh for the density of states): 39 s on 16 vCPUs (AMD EPYC)."]}}